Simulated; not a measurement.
{"formula": "BaWN3", "space_group": "C2", "property": "Bader charges", "method": {"name": "r²SCAN, with Bader's analysis of the density", "program": "our DFT code", "known_error": "In our tests on over 100 crystals, our DFT code's and VASP's mean charges of an element differed by 0.01 e in the median, and by about 0.3 e at most, in perchlorates, where our DFT code's match a calculation with all the electrons."}, "notes": ["Sites are numbered by element in the order of the structure's list, and are given only where an element's atoms differ by 0.05 e or more.", "A Bader charge is not an oxidation state: in a salt it's usually smaller, and in an alloy it also counts how the atoms share the space.", "Our own script averages the atoms' charges, and gives any maximum of the density on a bond between two like atoms of a non-metal or metalloid to those atoms.", "The values leave out spin–orbit coupling."], "caution": "The crystal's structure or ground state is in some doubt; see the notes after the results.", "values": {"mean_charges_e": {"Ba": 1.53, "W": 2.35, "N": -1.29}, "charges_of_unlike_sites_e": {"N1": -1.58, "N2": -1.55, "N3": -0.91, "N4": -1.4}, "mean_basin_volumes_Å3": {"Ba": 26.3, "W": 13.6, "N": 17.3}}, "structure": {"cell": {"a": 7.617, "b": 11.19, "c": 5.5, "beta": 128.35}, "sites": [["Ba", "4c", 0.2386, 0, 0.4746], ["W", "4c", 0.1869, 0.2651, 0.9206], ["N", "2a", 0, 0.1857, 0], ["N", "2b", 0, 0.3172, 0.5], ["N", "4c", 0.0985, 0.6628, 0.0277], ["N", "4c", 0.1825, 0.8993, 0.8726]], "relaxed_in": "r²SCAN", "starting_structure": "a calculated one from the Alexandria database"}, "ground_state": {"method": "r²SCAN", "program": "our DFT code", "energy_above_hull_meV_per_atom": 77, "magnetic_order": "none"}, "notes_on_the_results": {"notes": ["The remaining notes are on the crystal's structure and ground state.", "Another structure of this formula, one from the Materials Project in space group P2_1/c, lies 40 meV per atom below the crystal.", "At its size, the gap in r²SCAN is typically 20 to 40% too narrow, by our tests, and can be under half the real one."]}, "run_times": {"this_property": ["Our DFT code, r²SCAN single point with Bader charges (10 atoms, 224 k-points): 20 s on 4 vCPUs (AMD EPYC)."]}}